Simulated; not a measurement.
{"formula": "MgCoF6", "space_group": "P-31c", "property": "refractive index and optical absorption", "method": {"name": "r²SCAN+U by independent particles, moved to HSE06's gap, without excitons, local fields, phonons or spin–orbit coupling", "program": "dft", "known_error": "We have no test on magnets, and in our tests on 54 other crystals with direct gaps over 1.2 eV, it missed the refractive index measured below the gap by 3% on average."}, "notes": ["In a magnet one shift for all transitions is crude, and those within an ion's own shell, which colour many such crystals, are missing.", "The onsets share the error of HSE06's gap. In our tests on 44 magnetic insulators of 3d metals, HSE06 missed the measured gap, mostly an edge of absorption, by 0.7 eV on average, and was usually too wide.", "The remaining notes are on the crystal's structure and ground state.", "In our tests on five chlorides and bromides, the gap in r²SCAN with a U was up to 1.5 eV too narrow. We have tested no fluoride, whose gap may be several eV too narrow.", "r²SCAN+U can choose the wrong magnetic order, or give one to a crystal that really has none."], "caution": "Some of these results are doubtful; see the notes after them.", "values": {"refractive_index_at_long_wavelengths": 1.71, "electronic_permittivity": 2.92, "refractive_index_at_589_nm": 1.76, "birefringence_at_long_wavelengths": 0.002, "birefringence_at_589_nm": 0.003, "abbe_number": 18, "onset_of_direct_absorption_at_1_per_μm_eV": 3.7, "onset_above_band_gap_eV": 0.17, "onset_of_direct_absorption_at_10_per_μm_eV": 4.11, "direct_absorption_at_589_nm_per_μm": 0, "efficiency_of_an_ideal_solar_cell_0.5_μm_thick_by_direct_absorption_percent": 0.5}, "structure": {"cell": {"a": 4.778, "c": 8.826}, "sites": [["Mg", "2c", "1/3", "2/3", 0.25], ["Co", "2b", 0, 0, 0], ["F", "12i", 0.0137, 0.3122, 0.1165]], "relaxed_in": "r²SCAN+U (U = 2.3 eV on Co)", "starting_structure": "a calculated one from the Alexandria database"}, "ground_state": {"method": "r²SCAN+U", "program": "dft", "energy_above_hull_meV_per_atom": 11, "magnetic_order": "antiferromagnetic"}, "notes_on_the_results": {"notes": ["Every transition is moved up by 1.61 eV, which makes the least direct gap 3.54 eV, as in HSE06. That is also its band gap, to within 0.02 eV.", "The transition across r²SCAN+U's least direct gap is forbidden or nearly so: its Kane energy 2|p|²/m is under 0.01 eV. No transition at that point up to 3.0 eV higher has a mean Kane energy of 1 eV.", "Some polarisation reaches 1 per μm at 3.66 eV, and at 4.06 eV all of them do, a spread of 0.40 eV. By axis, it is first reached at 3.69 eV across c and 3.80 eV along c. In between, the strongest absorption falls back to 0.56 per μm, at 3.99 eV.", "Up to 11 eV, the mean ε₂, smoothed by 0.1 eV, has peaks of 2.1 at 4.4 eV, 2.8 at 5.7 eV, 5.0 at 7.4 eV and 5.0 at 8.1 eV.", "The order of its spins splits polarisations that the given structure makes alike, so the spread of the onsets is unsure, and the birefringence may owe something to that order.", "The remaining notes are on the crystal's structure and ground state.", "The crystal lies 11 meV per atom above another structure of this formula, one from the Materials Project in space group R-3."]}, "run_times": {"this_property": ["HSE06 single point with band energies (32 atoms, 24 k-points, bands at 5 k-points, spin-polarised): 2.0 min on 16 vCPUs (AMD EPYC).", "r²SCAN+U single point with independent-particle optics (32 atoms, 160 k-points, 240 bands, k·p interpolation between the k-points, spin-polarised): 2.7 min on 16 vCPUs (AMD EPYC).", "r²SCAN+U single point with independent-particle optics (32 atoms, 160 k-points, 1 k-point for the optics, 63 empty bands, spin-polarised): 76 s on 16 vCPUs (AMD EPYC).", "Together these used 95 vCPU-minutes."]}}